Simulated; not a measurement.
{"formula": "Tl2Ag2USe4", "space_group": "C2/m", "property": "effective masses", "method": {"name": "r²SCAN+rVV10 without spin–orbit coupling or phonons, as the bare bands' conductivity masses, averaged over each edge's carriers at 300 K", "program": "The DFT code and BoltzTraP2 26.3.1", "known_error": "We have no test on magnets or on bands as narrow as its electrons', whose masses depend strongly on the functional, and whose real carriers often hop as small polarons."}, "notes": ["A carrier's mass is the harmonic mean over directions.", "The distance to the next band is the least at one k-point, among the states within 0.1 eV of the edge.", "A density-of-states mass is that of one band with both spins which would hold as many carriers.", "The moments are held in their order, which a real crystal may have lost at 300 K. Another order, even of nearly the same energy, can halve or double a heavy mass.", "In reality an actinide's 5f bands are much changed by spin–orbit coupling and by correlation, which are left out, so the figures for any edge that is made of them are only a rough guide.", "Coordinates of k are in the reciprocal axes of the conventional cell.", "The remaining notes are on the crystal's structure and ground state.", "A partly filled 5f shell has several states in r²SCAN, and a calculation can end in one that is up to 0.1 eV per atom above the lowest, with another gap and another ranking of the magnetic orders.", "The ground state's moments on uranium are the spins alone, without the orbital moments that spin–orbit coupling brings. The real moments on uranium, and their order, may be quite different, or they may vanish.", "r²SCAN puts the filled 5f levels of uranium too high and the empty ones too low, so the real gap may be much wider than r²SCAN's.", "With spin–orbit coupling a gap in r²SCAN+rVV10 is usually too narrow, so it needn't be nearer the real one than the gap without.", "r²SCAN+rVV10 can choose the wrong magnetic order, or give one to a crystal that really has none."], "caution": "Some of these results are doubtful; see the notes after them.", "values": {"electron_mass_mₑ": 3.6, "electron_masses_by_direction_mₑ": {"along b": 2.6, "at 23° from [101]": 4.0, "at 6° from [10−1]": 5.2}, "electron_density_of_states_mass_mₑ": 4.7, "effective_density_of_conduction_states_at_300_K_per_cm3": 2.6e+20, "conduction_bottom_at": "near k = (1, 0, −0.2)", "distance_to_the_next_conduction_band_of_its_spin_eV": 0.14, "distance_to_the_conduction_bottom_of_the_other_spin_eV": 0.21, "hole_mass_mₑ": 2.1, "hole_masses_by_direction_mₑ": {"along b": 0.78, "at 22° from the normal to the ab plane": 12, "at 2° from [10−1]": 25}, "hole_density_of_states_mass_mₑ": 3.1, "effective_density_of_valence_states_at_300_K_per_cm3": 1.4e+20, "valence_top_at": "Γ", "distance_to_the_next_valence_band_of_its_spin_eV": 0.26, "distance_to_the_valence_top_of_the_other_spin_eV": 0.56}, "structure": {"cell": {"a": 14.464, "b": 4.274, "c": 9.459, "beta": 127.14}, "sites": [["Tl", "4i", 0.3702, 0, 0.2917], ["Ag", "4i", 0.3076, 0, 0.6277], ["U", "2a", 0, 0, 0], ["Se", "4i", 0.0719, 0, 0.3539], ["Se", "4i", 0.3453, 0, 0.9383]], "relaxed_in": "r²SCAN+rVV10", "starting_structure": "a measured one from the Crystallography Open Database"}, "ground_state": {"method": "r²SCAN+rVV10", "program": "dft", "energy_above_hull_meV_per_atom": 0, "magnetic_order": "ferromagnetic"}, "notes_on_the_results": {"notes": ["HSE06 puts the conduction bottom at zone-boundary point k = (1, 0, −0.5), so the electrons' masses may differ from these.", "The gap of these bands, 0.60 eV, is well under HSE06's, 1.60, so their edges may be other states than the real ones, or have other shapes."]}, "run_times": {"this_property": ["r²SCAN+rVV10 single point with band energies, 7 runs (9 atoms, 432 k-points, spin-polarised): from 8.5 min (bands at 320 k-points) to 11 min (bands at 255 k-points) on 16 vCPUs (AMD EPYC), summing to 66 min.", "BoltzTraP2, band interpolation and Boltzmann transport (9 atoms, 6 bands, 608 irreducible k-points): 29 s on 4 vCPUs (Intel Xeon).", "Together these used 18 vCPU-hours."]}}